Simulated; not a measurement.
{"formula": "Al2SiO4(OH)2", "space_group": "Pnma", "property": "the elastic constants, and the bulk, shear and Young's moduli, in HSE06+D3", "method": {"name": "small strains in HSE06, starting from the crystal as relaxed in HSE06+D3", "program": "dft", "run_in": "HSE06+D3", "in_general": "The crystal is relaxed in HSE06, with D3 dispersion if its ground state is in HSE06+D3 or has layers, chains or molecules, and strained slightly along each independent direction, in its magnetic order. Each cell's atoms are relaxed on a coarse k-mesh, and r²SCAN's change of stress on a fine one corrects for that, except in magnetic, correlated or nearly gapless insulators. The moduli are Hill's means at 0 K. The DFT code relaxes the crystal and each strained cell's atoms, and gives the stresses. Our own scripts combine them and fit the constants.", "caveats": ["The real crystal has each H in one of two places at random. This is an ordered model of it."]}, "structure": {"cell": {"a": 8.905, "b": 8.462, "c": 4.634}, "sites": [["Al", "8d", 0.1297, 0.0807, 0.0954], ["H", "8d", 0.2215, 0.1357, 0.5554], ["Si", "4c", 0.4388, 0.25, 0.8991], ["O", "4c", 0.0291, 0.25, 0.2934], ["O", "4c", 0.2537, 0.25, 0.9296], ["O", "8d", 0.0074, 0.5944, 0.2141], ["O", "8d", 0.248, 0.5635, 0.9076]], "relaxed_in": "HSE06+D3", "starting_structure": "a calculated one from the Open Quantum Materials Database"}, "values": {"bulk_modulus_in_HSE06+D3_in_GPa": null, "shear_modulus_in_HSE06+D3_in_GPa": null, "Young's_modulus_in_HSE06+D3_in_GPa": null}, "notes_on_the_results": {"notes": ["There are no elastic constants in HSE06+D3. The strained cells are first relaxed in r²SCAN+rVV10, from HSE06+D3's structure. There a strain of about 1% moves atoms by up to 0.71 Å, too far for the stresses to be taken as linear in it. So in that functional, and at that lattice, the crystal is very soft along that motion, or unstable. Atoms of the site H move furthest, one of them roughly along [110], under the strain ε₁ = −1%, ε₄ = −1.5% (x along a and y in the plane of a and b)."]}, "run_times": {"this_calculation": ["r²SCAN+rVV10 relaxation in a fixed cell for the elastic constants, 7 runs (44 atoms, 60 k-points): from 16 s (5 steps) to 61 s (13 steps) on 16 vCPUs, summing to 4.2 min."]}}